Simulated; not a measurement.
{"formula": "Bi2FeF8", "space_group": "C2/m", "property": "electric field gradients and quadrupole couplings", "method": {"name": "r²SCAN+U+rVV10 (U = 2.5 eV on Fe)", "program": "dft", "known_error": "In our tests on 74 crystals, none a known magnet or with a U, 83 quadrupole couplings lay typically 10% from the measured ones, but small ones can be far off, and in four salts with nearly degenerate d orbitals Fe's Mössbauer splittings were mostly 1.6 to 3 times too large."}, "notes": ["The gradients are for atoms at rest. Vzz is the tensor's principal value of largest size. A coupling is the size of eQVzz/h, for the isotope's tabulated quadrupole moment Q (Stone, IAEA, INDC(NDS)-0833, 2021, and for Bi arXiv:2503.19488). A site's number counts its element's sites in the structure's order. The gradients are calculated with harder PAW data than usual, which can change the gradients at elements other than Bi by about a tenth.", "Spin–orbit coupling is left out, which can move the gradients at and beside Bi. In our tests it moved some heavy elements' by next to nothing, and Bi's in Bi₂Se₃ by over half.", "The gradients are those of the magnetic state, whose order, uneven filling of the orbitals or slight distortion can give a site a gradient or an asymmetry that the structure's symmetry forbids. Where it makes a site's atoms differ, the largest is given. An NQR line leaves out the hyperfine field of that order, which would split it.", "The remaining notes are on the crystal's structure and ground state.", "In our tests on five chlorides and bromides, the gap in r²SCAN with a U was up to 1.5 eV too narrow. We have tested no fluoride, whose gap may be several eV too narrow.", "With spin–orbit coupling a gap in r²SCAN+U+rVV10 is usually too narrow, so it needn't be nearer the real one than the gap without.", "r²SCAN+U+rVV10 can choose the wrong magnetic order, or give one to a crystal that really has none."], "caution": "The crystal's structure or ground state is in some doubt; see the notes after the results.", "values": {"sites": {"Bi": {"Vzz_1e21_V_per_m2": -16.4, "asymmetry": 0.32, "Vzz_axis": "towards a neighbouring F", "isotope": "209Bi", "quadrupole_coupling_size_MHz": 167, "highest_NQR_line_MHz": 27.6}, "Fe": {"Vzz_1e21_V_per_m2": 20.0, "asymmetry": 0.36}, "F1": {"Vzz_1e21_V_per_m2": -6.78, "asymmetry": 0.0}, "F2": {"Vzz_1e21_V_per_m2": 3.25, "asymmetry": 0.38}, "F3": {"Vzz_1e21_V_per_m2": 5.23, "asymmetry": 0.73}, "F4": {"Vzz_1e21_V_per_m2": 2.94, "asymmetry": 0.66}}}, "structure": {"cell": {"a": 13.512, "b": 3.991, "c": 5.222, "beta": 111.87}, "sites": [["Bi", "4i", 0.3396, 0, 0.3418], ["Fe", "2a", 0, 0, 0], ["F", "4i", 0.0932, 0, 0.4172], ["F", "4i", 0.1501, 0, 0.947], ["F", "4i", 0.2883, 0, 0.7027], ["F", "4i", 0.4911, 0, 0.2335]], "relaxed_in": "r²SCAN+U+rVV10 (U = 2.5 eV on Fe)", "starting_structure": "a calculated one from the Alexandria database"}, "ground_state": {"method": "r²SCAN+U+rVV10", "program": "dft", "energy_above_hull_meV_per_atom": 50, "magnetic_order": "antiferromagnetic"}, "notes_on_the_results": {"notes": ["By Löwdin's projections, Bi's p orbital along the axis of Vzz holds 0.43 electrons, and the two across it 0.42 each on average. These counts move charge from anions to cations, so they compare only between sites with like neighbours, and to about 0.03 electron. In our tests an imbalance of under 0.2 electron followed the gradient poorly.", "The remaining notes are on the crystal's structure and ground state.", "The crystal's relaxation moved far from the starting structure.", "The crystal's strongest bonds, judged by their lengths, formed layers before its relaxation, and now form a three-dimensional network.", "Another structure of this formula, one built by analogy with a form of FeSb₂F₈, in space group C2/m too but with its atoms arranged differently, lies 12 meV per atom below the crystal.", "Against the structure on which the magnetic orders were first compared, the lowest one's relaxation strains the crystal by up to 2.6% and shifts atoms by up to 0.08 Å.", "The electrons with a U may settle in several states, and this is the lowest that a search found in this cell."]}, "run_times": {"this_property": ["r²SCAN+U+rVV10 single point with electric field gradients (22 atoms, 168 k-points, spin-polarised, 800 eV cutoff): 40 s on 16 vCPUs (AMD EPYC).", "r²SCAN+U+rVV10 single point (22 atoms, 168 k-points, spin-polarised): 43 s on 16 vCPUs (AMD EPYC).", "Together these used 22 vCPU-minutes."]}}